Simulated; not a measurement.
{"formula": "BaCu2F8", "space_group": "I422", "property": "band gap under pressure", "method": {"name": "r²SCAN, from cells of slightly less and more volume with the shape and atoms relaxed, at 0 K", "program": "dft", "known_error": "In our tests of r²SCAN on nine mostly stiff crystals without moments, the gap's dE/d ln V was on average 1.0 eV from the measured one and its dE/dP 7 meV per GPa, though a soft crystal's error per GPa can be many times that."}, "notes": ["The remaining notes are on the crystal's structure and ground state.", "In our tests on oxides and fluorides of Cu or Ag that is beyond divalent, the gap in r²SCAN was typically 45 to 65% narrower than HSE06's, which may itself be too wide."], "caution": "Some of these results are doubtful; see the notes after them.", "structure": {"cell": {"a": 5.521, "c": 11.716}, "sites": [["Ba", "2a", 0, 0, 0], ["Cu", "4d", 0, 0.5, 0.25], ["F", "16k", 0.1582, 0.3388, 0.855]], "relaxed_in": "r²SCAN", "starting_structure": "a calculated one, made by putting other elements into a structure from the Materials Project or the Crystallography Open Database and relaxing it with the learned potential PET-OMat"}, "values": {"gap_slope_with_pressure_meV_per_GPa": -8.9, "gap_slope_with_log_volume_eV": 0.22, "least_direct_gap_slope_with_log_volume_eV": 0.04, "hydrostatic_bulk_modulus_GPa": 25.1}, "ground_state": {"method": "r²SCAN", "program": "dft", "energy_above_hull_meV_per_atom": 90, "band_gap_eV": 1.95, "magnetic_order": "none"}, "notes_on_the_results": {"notes": ["With 2% less and more volume (steps of 0.02 in ln V), and the shape and atoms relaxed, the pressure changes by +0.53 and −0.47 GPa, which is a bulk modulus of 25.1 GPa. Each 1% of volume changes a by 0.49% and c by 0.02%.", "The r²SCAN gap changes by −5 meV when squeezed and by +4 meV when stretched, so dE/d ln V is 0.22 eV and dE/dP is −8.9 meV per GPa.", "The least direct gap changes by −1 meV when squeezed and by 0 meV when stretched, so its dE/d ln V is 0.04 eV and its dE/dP is −1.4 meV per GPa.", "A small strain leads to a lower energy, so the structure may be unstable, and these results are for it with its symmetry kept.", "A slope of under 1 eV in the volume is within the method's error, so even its sign is unsure.", "The remaining notes are on the crystal's structure and ground state.", "Another structure of this formula, one built by analogy with a form of BaAu₂F₈, in space group I-4, lies 27 meV per atom below the crystal."]}, "run_times": {"this_property": ["r²SCAN relaxation in a fixed cell, 4 runs (11 atoms, 200 k-points): from 9 s (1 step) to 19 s (4 steps) on 16 vCPUs (Intel Xeon), summing to 55 s.", "r²SCAN relaxation in a fixed cell (11 atoms, 200 k-points, 1 step): 28 s on 4 vCPUs (Intel Xeon).", "r²SCAN single point with band energies, 3 runs (11 atoms, 75 k-points, bands at 42 k-points): 26 to 56 s each on 4 vCPUs (Intel Xeon), summing to 1.8 min.", "Together these used 24 vCPU-minutes."]}}